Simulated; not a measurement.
{"formula": "MgGaBi2", "space_group": "P4/mmm", "property": "optical response and colour of a metal", "method": {"name": "r²SCAN+rVV10", "program": "dft", "known_error": "In our tests on 21 metals, its reflectance near 633 nm missed the measured one by 4 percentage points in the median, but by 19 to 28 in copper, TiN and AuAl₂, and in an earlier test by 38 in VN."}, "notes": ["The spectrum is that of independent particles, without local fields or spin–orbit coupling. The free electrons' damping isn't calculated, but taken as 0.1 eV. The transitions between bands are smeared by 0.1 eV, and their lifetimes, which would smooth peaks and dips, are left out.", "A reflectance is a flat surface's at normal incidence, and the colour is that of its mirror reflection in daylight. They and ε are means over polarisations. The film is free-standing and has that mean ε, and the sunlight is AM1.5G. The sphere is far smaller than the wavelength, and a value for a range is a mean over photon energy. The dip is the lowest clear local minimum from 390 to 750 nm, and its place is only rough.", "The lowest plasmon is taken as the first energy at which ε₁ rises through zero with an ε₂ under 2, or under 5 if that zero is sharp. The strongest peak of energy loss can lie far higher. Over 8 eV ε₁ often grazes zero, so the plasmon can be many eV wide, and another zero could have counted. Its energy hasn't been tested against measurement."], "structure": {"cell": {"a": 3.967, "c": 6.555}, "sites": [["Mg", "1a", 0, 0, 0], ["Ga", "1b", 0, 0, 0.5], ["Bi", "2h", 0.5, 0.5, 0.2456]], "relaxed_in": "r²SCAN+rVV10", "starting_structure": "a calculated one from the Alexandria database"}, "values": {"unscreened_plasma_energy_of_free_electrons_eV": 8.03, "least_unscreened_plasma_energy_over_polarisations_eV": 7.58, "polarisation_of_plasmon_and_onset": "along c", "lowest_plasmon_eV": 13.22, "interband_onset_eV": null, "reflectance_percent": {"450 nm": 74, "550 nm": 62, "633 nm": 65, "650 nm": 67}, "permittivity_at_633_nm": {"ε1": -9.4, "ε2": 20}, "dip_in_reflectance": {"wavelength_nm": 560, "reflectance_percent": 62}, "interband_ε2": {"0.5 eV": 79, "0.75 eV": 39, "1 eV": 23, "1.25 eV": 21, "1.5 eV": 26, "2 eV": 20, "3 eV": 14, "5 eV": 4.2}, "plasmonic_quality_−ε1/ε2_at_633_nm": 0.48, "colour_CIELAB": {"L*": 84, "a*": 3, "b*": -8, "C*": 9}, "sunlight_absorbed_by_an_opaque_piece_percent": 25, "daylight_through_a_10_nm_film_percent": 17, "width_of_hyperbolic_range_eV": 0.0, "absorption_of_a_small_sphere_in_water_um2_per_um3": {"400 to 700 nm": 9.9, "700 to 1350 nm": 3.4}, "mean_interband_ε2_from_800_to_2500_nm": 32}, "ground_state": {"method": "r²SCAN+rVV10", "program": "dft", "energy_above_hull_meV_per_atom": 204, "magnetic_order": "none"}, "notes_on_the_results": {"notes": ["The free electrons' plasma energy is 8.03 eV (7.6 across c and 8.9 along c). The plasmon is given for light polarised along c, where the crystal conducts best. With the transitions between bands, the lowest plasmon lies at 13.22 eV, where that polarisation's ε₁ rises through zero and ε₂, with the free electrons' part, is 0.31.", "Up to 8 eV, the mean ε₂ of the transitions between bands has a local peak of 29 at 2.5 eV. For light polarised along c, the ε₂ of the transitions between bands is already over 1 at 0.3 eV, the lowest energy that is looked at, so no onset is given. A clear window, in which it stays under 1 just above the plasmon, is looked for only where the plasmon lies under 5 eV.", "At 633 nm, by axis, ε is −5.4 + 21i across c and −17 + 17i along c. Depending on the polarisation, it reflects 60% across c and 74% along c, a contrast of 15 points by the unrounded values.", "Between 0.5 and 5 eV, a small sphere of it in water absorbs with its most prominent peak at 2.16 eV, where its cross-section for each volume is 9.8 μm² per μm³ and ε is −4.0 + 23i for the polarisation that absorbs most. By 5 eV that cross-section has risen further, to 66. The sphere's plasmon needs ε₁ near −3.5 and a small ε₂."]}, "run_times": {"this_property": ["r²SCAN+rVV10 single point with independent-particle optics (4 atoms, 576 k-points, 59 bands, k·p interpolation between the k-points): 56 s on 4 vCPUs (Intel Xeon)."]}}